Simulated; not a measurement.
{"formula": "AuSn4", "space_group": "Ccce", "property": "relaxed structure and ground state", "method": {"name": "B3LYP", "program": "dft", "in_general": "The crystal is relaxed with density functional theory in a plane-wave PAW code, using B3LYP, a hybrid functional that was fitted to molecules, with a fifth of exact exchange, with spin. DFT starts from a learned potential's guess (PET-MAD or PET-OMat) where that lies near the starting structure, and from the starting structure too where the guess goes far. A few collinear magnetic orders are tried wherever a moment survives, and the relaxation keeps the starting symmetry unless such an order lowers it. All this is at 0 K, for perfectly ordered crystals, without zero-point energy, spin–orbit coupling, a Hubbard U or long-range dispersion forces. Here r²SCAN relaxes each crystal first and searches its magnetic orders. B3LYP then relaxes it again on a coarser k-mesh, and its energy is corrected to the usual mesh by the change that r²SCAN shows between the two. In HSE06, where we tested it, that leaves an error of about 2 meV per atom in an insulator, and up to 20 in a metal. Where both functionals give a crystal no moments and a gap of over 0.15 eV, and r²SCAN shows that the coarser mesh displaces its structure, that is corrected in the same way."}, "notes": ["B3LYP began from r²SCAN's result, and ran on a coarser k-mesh. Its energy is corrected to the usual mesh by the change that r²SCAN shows between the two, which in a metal leaves it uncertain by 5 to 20 meV per atom."], "structure": {"origin_choice": 2, "cell": {"a": 6.814, "b": 12.135, "c": 6.675}, "sites": [["Au", "4a", 0, 0.25, 0.25], ["Sn", "16i", 0.1681, 0.1216, 0.5873]], "relaxed_in": "B3LYP", "starting_structure": "a calculated one from the Materials Project", "before_relaxation": {"space_group": "Ccce", "origin_choice": 2, "cell": {"a": 6.494, "b": 11.966, "c": 6.567}, "sites": [["Au", "4a", 0, 0.25, 0.25], ["Sn", "16i", 0.1645, 0.119, 0.5827]]}}, "values": {"volume_Å3_per_atom": 27.6, "density_g_per_cm3": 8.08, "formation_energy_eV_per_atom": 0.128, "band_gap_eV": 0.0, "magnetic_order": "none"}, "measured": ["Measured at an unlisted temperature, in space group Aea2: a = 6.512 Å, b = 6.516 Å and c = 11.707 Å (Journal of the Less Common Metals, 1984; COD 1510307). The relaxed volume is 11.1% larger. The relaxed crystal is more symmetric than the measured one: its cell's shape differs by strains of up to 1.0%, and its atoms are displaced by up to 0.09 Å."], "notes_on_the_results": {"notes": ["Relaxed AuSn₄: space group Ccce, 10 atoms in the primitive cell, 27.60 Å³ per atom, 8.08 g/cm³", "Neighbours: Au has 8 Sn (4 at 2.95 and 4 at 2.97 Å) [square antiprism]. Sn has 2 Au at 2.95 and 2.97 Å and 7 Sn at 3.15 to 3.60 Å.", "Formation energy: 0.128 eV per atom, from fcc Au (space group Fm-3m) and grey Sn (space group Fd-3m).", "Magnetism: no moments.", "r²SCAN had relaxed the crystal to 25.48 Å³ per atom.", "Band gap (B3LYP): none, so it is a metal."]}, "run_times": {"this_calculation": ["The learned potential PET-MAD, first guess at the structure, which DFT may not use (10 atoms): 12 s on 4 vCPUs (AMD EPYC).", "r²SCAN single point, 6 runs (10 atoms): from 6 s (60 k-points) to 23 s (360 k-points) on 4 vCPUs, summing to 84 s.", "r²SCAN relaxation, 2 runs (10 atoms, 5 steps): 10 s (144 k-points) and 11 s (360 k-points) on 16 vCPUs (AMD EPYC).", "B3LYP relaxation (10 atoms, 60 k-points, 6 steps): 8.2 min on 16 vCPUs (Intel Xeon).", "Together these used 2.4 vCPU-hours."]}}